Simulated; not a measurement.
{"formula": "Ca2NiCu", "space_group": "P2_1/m", "property": "Bader charges", "method": {"name": "r²SCAN, with Bader's analysis of the density", "program": "our DFT code", "known_error": "In our tests on over 100 crystals, our DFT code's and VASP's mean charges of an element differed by 0.01 e in the median, and by about 0.3 e at most, in perchlorates, where our DFT code's match a calculation with all the electrons."}, "notes": ["A Bader charge is not an oxidation state: in a salt it's usually smaller, and in an alloy it also counts how the atoms share the space.", "Our own script averages the atoms' charges, and gives any maximum of the density on a bond between two like atoms of a non-metal or metalloid to those atoms.", "Electrons between the atoms, as in an electride, count as an atom's unless the density has a maximum there."], "values": {"mean_charges_e": {"Ca": 1.29, "Ni": -1.39, "Cu": -1.19}, "mean_basin_volumes_Å3": {"Ca": 15.9, "Ni": 29.6, "Cu": 28.6}}, "structure": {"cell": {"a": 5.72, "b": 4.079, "c": 8.173, "beta": 109.43}, "sites": [["Ca", "2e", 0.2049, 0.25, 0.4244], ["Ca", "2e", 0.7185, 0.25, 0.934], ["Ni", "2e", 0.1714, 0.25, 0.7763], ["Cu", "2e", 0.6606, 0.25, 0.2796]], "relaxed_in": "r²SCAN", "starting_structure": "a calculated one from the Alexandria database"}, "ground_state": {"method": "r²SCAN", "program": "our DFT code", "energy_above_hull_meV_per_atom": 27, "magnetic_order": "none"}, "run_times": {"this_property": ["Our DFT code, r²SCAN single point with Bader charges (8 atoms, 528 k-points): 18 s on 16 vCPUs (AMD EPYC)."]}}